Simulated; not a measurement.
{"formula": "In10SnS14", "space_group": "Pm", "property": "relaxed structure and formation energy", "method": {"name": "r²SCAN", "program": "dft", "known_error": "On compounds other than oxides and halides in our tests, it missed measured formation enthalpies by 0.06 eV per atom and volumes by 1.6% on average. Its competing phases and elements may have used any of our builds. Put on one zero, their energies agreed within 0.13 meV per atom in nine of ten, but about one magnetic run in fifty ended in another state."}, "notes": ["A learned potential took the relaxation's first steps, and DFT finished it. No distortion of lower symmetry was looked for, except any that an order of spins or orbitals brings, so the crystal may be unstable against one.", "The values with spin–orbit coupling rest on a further run, with no atom moved. All the others leave it out.", "The hull is built from a list of measured and predicted phases of these elements, in the same method. Most of those were relaxed by a learned potential and then loosely by DFT, which in a few left the potential's cell as it was.", "A label such as In1 counts that element's sites, in the structure's order.", "The gap in r²SCAN is typically 20 to 30% too narrow, by our tests."], "structure": {"cell": {"a": 9.095, "b": 3.908, "c": 17.083, "beta": 101}, "sites": [["In", "1a", 0, 0, 0], ["In", "1a", 0.0162, 0, 0.5114], ["In", "1a", 0.2227, 0, 0.4116], ["In", "1a", 0.3954, 0, 0.661], ["In", "1a", 0.6939, 0, 0.1315], ["In", "1b", 0.0548, 0.5, 0.2067], ["In", "1b", 0.1135, 0.5, 0.7493], ["In", "1b", 0.3665, 0.5, 0.0617], ["In", "1b", 0.6728, 0.5, 0.5584], ["In", "1b", 0.8412, 0.5, 0.8019], ["Sn", "1a", 0.6596, 0, 0.3346], ["S", "1a", 0.1842, 0, 0.1377], ["S", "1a", 0.2899, 0, 0.7882], ["S", "1a", 0.4718, 0, 0.5166], ["S", "1a", 0.4939, 0, 0.0084], ["S", "1a", 0.7772, 0, 0.8828], ["S", "1a", 0.854, 0, 0.6125], ["S", "1a", 0.9001, 0, 0.2625], ["S", "1b", 0.1398, 0.5, 0.9515], ["S", "1b", 0.1864, 0.5, 0.6076], ["S", "1b", 0.2741, 0.5, 0.3286], ["S", "1b", 0.5573, 0.5, 0.195], ["S", "1b", 0.5877, 0.5, 0.6968], ["S", "1b", 0.8011, 0.5, 0.4325], ["S", "1b", 0.8535, 0.5, 0.0771]], "relaxed_in": "r²SCAN", "before_relaxation": {"source": "a calculated one from the Alexandria database", "space_group": "Pm", "cell": {"a": 9.175, "b": 3.944, "c": 17.209, "beta": 101.27}, "sites": [["In", "1a", 0, 0, 0], ["In", "1a", 0.0089, 0, 0.5095], ["In", "1a", 0.2195, 0, 0.4114], ["In", "1a", 0.3909, 0, 0.6603], ["In", "1a", 0.6942, 0, 0.1315], ["In", "1b", 0.0532, 0.5, 0.2064], ["In", "1b", 0.109, 0.5, 0.7466], ["In", "1b", 0.3658, 0.5, 0.0614], ["In", "1b", 0.6694, 0.5, 0.5586], ["In", "1b", 0.8388, 0.5, 0.8021], ["Sn", "1a", 0.6564, 0, 0.3323], ["S", "1a", 0.1821, 0, 0.1377], ["S", "1a", 0.285, 0, 0.7872], ["S", "1a", 0.4684, 0, 0.5168], ["S", "1a", 0.4928, 0, 0.0085], ["S", "1a", 0.7753, 0, 0.8833], ["S", "1a", 0.8511, 0, 0.6124], ["S", "1a", 0.8996, 0, 0.2628], ["S", "1b", 0.1383, 0.5, 0.9512], ["S", "1b", 0.1824, 0.5, 0.6062], ["S", "1b", 0.273, 0.5, 0.3288], ["S", "1b", 0.5561, 0.5, 0.1955], ["S", "1b", 0.5841, 0.5, 0.6966], ["S", "1b", 0.796, 0.5, 0.4322], ["S", "1b", 0.8518, 0.5, 0.0772]]}}, "values": {"formation_energy_eV_per_atom": -0.708, "energy_above_hull_meV_per_atom": 25, "cohesive_energy_eV_per_atom": 3.45, "band_gap_eV": 1.27, "gap_is_direct": false, "least_direct_gap_eV": 1.44, "density_g_per_cm3": 4.78, "volume_Å3_per_atom": 23.84, "magnetic_order": "none", "formation_energy_with_spin_orbit_eV_per_atom": -0.706, "band_gap_with_spin_orbit_eV": 1.26, "least_direct_gap_with_spin_orbit_eV": 1.43, "dimensions_of_bonding": 3, "is_polar": true, "nearest_neighbours_Å": {"In–S": 2.48, "Sn–S": 2.71}, "neighbours": {"In1, In4, In5, In6 and In9": "6 S at 2.50 to 2.83 Å [InS₆ octahedron, uneven bonds, angles 82 to 100°]", "In2": "5 S (1 at 2.48, 2 at 2.82 and 2 at 2.91 Å) and 1 In at 2.77 Å", "In3 and In7": "3 S at 2.51 to 2.63 Å and 1 In at 2.77 to 2.79 Å [InS₃, with angles of 89, 99, 101 and 102°]", "In8": "6 S (4 at 2.51 to 2.59 and 2 at 3.01 Å)", "In10": "4 S (2 at 2.52, 1 at 2.64 and 1 at 3.36 Å) and 1 In at 2.79 Å [InS₄, all to one side, with angles of 80, 96, 101 and 174°; 2 more S at 3.80 Å]", "Sn": "5 S (1 at 2.71, 2 at 2.73 and 2 at 3.09 Å)", "S1": "5 In (1 at 2.62, 2 at 2.67 and 2 at 3.01 Å)", "S2, S4, S5 and S10": "3 In at 2.50 to 2.59 Å", "S3": "4 In (1 at 2.61, 2 at 2.68 and 1 at 2.69 Å)", "S6": "3 In (1 at 2.48 and 2 at 2.61 Å)", "S7": "3 In (1 at 2.63 and 2 at 2.69 Å) and 1 Sn at 2.71 Å", "S8": "5 In (3 at 2.51 to 2.55 and 2 at 3.36 to 3.42 Å)", "S9": "5 In (1 at 2.63, 2 at 2.76 and 2 at 2.82 Å)", "S11": "3 In (1 at 2.59 and 2 at 2.66 Å) and 2 Sn at 3.09 Å", "S12": "4 In (3 at 2.62 and 1 at 2.64 Å)", "S13": "3 In (1 at 2.64 and 2 at 2.91 Å) and 2 Sn at 2.73 Å", "S14": "5 In (1 at 2.59, 2 at 2.70 and 2 at 2.83 Å)"}, "shortest_distances_of_other_pairs_Å": {"In–Sn": 3.54, "Sn–Sn": 3.91}, "lowest_mixture_of_other_formulas": [{"formula": "In2S3", "space_group": "I4_1/amd", "share_of_atoms": 0.733, "formation_energy_eV_per_atom": -0.767, "structure_is_from": "the Materials Project"}, {"formula": "In4SnS4", "space_group": "Pa-3", "share_of_atoms": 0.24, "formation_energy_eV_per_atom": -0.658, "structure_is_from": "the Materials Project"}, {"formula": "SnS", "space_group": "Pnma", "share_of_atoms": 0.027, "formation_energy_eV_per_atom": -0.488, "structure_is_from": "the Materials Project"}], "energy_above_that_mixture_meV_per_atom": 25}, "measured": ["Measured on In5Sn0.5S7 (alloy, monoclinic): density 4.89 g/cm³.", "Measured on In5Sn0.5S7 (alloy, monoclinic): density 4.88 g/cm³ (X-ray)."], "notes_on_the_results": {"notes": ["Through its 3 to 6 S, each In shares a face with 0 to 1 Sn, edges with 0 to 9 In and 0 to 1 Sn, and corners with 2 to 7 In (In–S–In 101 to 179°) and 0 to 2 Sn. Through its 5 S, Sn shares a face with 1 In, edges with 1 In and 2 Sn, and corners with 10 In.", "The formation energy is relative to tetragonal In, grey Sn and orthorhombic S₈.", "No moments survive from a start with parallel spins.", "The band gap is indirect, from the zone-boundary point k = (0.5, 0, −0.5) to the zone-boundary point k = (0, 0, 0.5). The least direct gap lies at a point near k = (0.01, 0, 0.2). Here k is in the reciprocal axes of the conventional cell."]}, "run_times": {"relaxation_and_ground_state": ["The learned potential PET-MAD, first guess at the structure, which DFT may not use (25 atoms): 15 s on 4 vCPUs (AMD EPYC).", "r²SCAN single point, 2 runs (25 atoms): 13 s (15 k-points) and 36 s (16 k-points, spin-polarised) on 4 vCPUs (AMD EPYC).", "r²SCAN single point (25 atoms, 80 k-points): 14 s on 16 vCPUs (AMD EPYC).", "r²SCAN relaxation (25 atoms, 16 k-points, 8 steps): 19 s on 16 vCPUs (AMD EPYC).", "r²SCAN single point with band energies, 3 runs (25 atoms, 16 k-points): from 11 s (bands at 10 k-points) to 29 s (bands at 69 k-points) on 16 vCPUs (AMD EPYC), summing to 66 s.", "r²SCAN+SOC single point with band energies (25 atoms, 15 k-points, bands at 13 k-points): 33 s on 16 vCPUs (AMD EPYC).", "Together these used 39 vCPU-minutes."]}}